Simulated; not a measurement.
{"formula": "Cs2LiAmI6", "space_group": "Fm-3m", "property": "electric field gradients and quadrupole couplings", "method": {"name": "r²SCAN+rVV10", "program": "dft", "known_error": "In our tests on 74 crystals, none a known magnet or with a U, 83 quadrupole couplings lay typically 10% from the measured ones, but small ones can be far off, and in four salts with nearly degenerate d orbitals Fe's Mössbauer splittings were mostly 1.6 to 3 times too large."}, "notes": ["The gradients are for atoms at rest. Vzz is the tensor's principal value of largest size. A coupling is the size of eQVzz/h, for the isotope's tabulated quadrupole moment Q (Stone, IAEA, INDC(NDS)-0833, 2021).", "Spin–orbit coupling is left out, which can move the gradients at and beside Am and I. In our tests it moved some heavy elements' by next to nothing, and Bi's in Bi₂Se₃ by over half.", "The gradients are those of the magnetic state, whose order, uneven filling of the orbitals or slight distortion can give a site a gradient or an asymmetry that the structure's symmetry forbids. Where it makes a site's atoms differ, the largest is given. An NQR line leaves out the hyperfine field of that order, which would split it.", "The remaining notes are on the crystal's structure and ground state.", "Nearly all the compounds of Am from which the hull is built are copies of like elements' compounds, so a missing competing phase is likelier than usual.", "A partly filled 5f shell has several states in r²SCAN, and a calculation can end in one that is up to 0.1 eV per atom above the lowest, with another gap and another ranking of the magnetic orders. In our tests against measurement, r²SCAN bound trivalent americium too weakly, by about 0.8 eV for each Am atom, and tetravalent by 0.4. So it can make americium divalent where it really isn't.", "The ground state's moments on americium are the spins alone, without the orbital moments that spin–orbit coupling brings. In trivalent americium, the usual kind, the orbital moment cancels the spin, so americium may really have no moment.", "r²SCAN puts the filled 5f levels of americium too high and the empty ones too low, so the real gap may be much wider than r²SCAN's, as it was by 1.5 to 2 eV in our tests of three dioxides.", "The ground state's two gaps alone don't show whether spin–orbit coupling has inverted the bands.", "r²SCAN+rVV10 can choose the wrong magnetic order, or give one to a crystal that really has none."], "caution": "The crystal's structure or ground state is in some doubt; see the notes after the results.", "values": {"sites": {"Cs": {"Vzz_1e21_V_per_m2": -0.32, "asymmetry": 0.0, "isotope": "133Cs", "quadrupole_coupling_size_MHz": 0.027, "highest_NQR_line_MHz": 0.006}, "Li": {"Vzz_1e21_V_per_m2": 0.0}, "Am": {"Vzz_1e21_V_per_m2": null}, "I": {"Vzz_1e21_V_per_m2": 14.5, "asymmetry": 0.21, "Vzz_axis": "along its bonds to Am and Li", "isotope": "127I", "quadrupole_coupling_size_MHz": 241, "highest_NQR_line_MHz": 71.7}}}, "structure": {"cell": {"a": 11.96}, "sites": [["Cs", "8c", 0.25, 0.25, 0.25], ["Li", "4a", 0, 0, 0], ["Am", "4b", 0.5, 0.5, 0.5], ["I", "24e", 0.2444, 0, 0]], "relaxed_in": "r²SCAN+rVV10", "starting_structure": "a guess, made by putting other elements into another crystal's structure, with its cell estimated from like compounds, by learned potentials and a fit to DFT's volumes"}, "ground_state": {"method": "r²SCAN+rVV10", "program": "dft", "energy_above_hull_meV_per_atom": 9, "magnetic_order": "ferromagnetic", "kind_of_order_is_decided_in_this_method": false}, "notes_on_the_results": {"notes": ["In 10²¹ V/m², Vzz comes out as +1.55 (asymmetry 0.00) at Am. That isn't given as a value, since the f shell may be partly filled, and this calculation can't be relied on for which of its orbitals are filled.", "By Löwdin's projections, I's p orbital along the axis of Vzz holds 1.73 electrons, and the two across it 1.81 each on average. These counts move charge from anions to cations, so they compare only between sites with like neighbours, and to about 0.03 electron. In our tests an imbalance of under 0.2 electron followed the gradient poorly.", "The remaining notes are on the crystal's structure and ground state.", "The magnetic order is undecided, since the lowest states are too close to rank with confidence.", "A distortion to a lower symmetry strains the crystal by up to 1.4% and shifts atoms by up to 0.01 Å, which is averaged out in the structure that is given."]}, "run_times": {"this_property": ["r²SCAN+rVV10 single point with electric field gradients (10 atoms, 98 k-points, spin-polarised): 43 s on 16 vCPUs (Intel Xeon).", "r²SCAN+rVV10 single point (10 atoms, 98 k-points, spin-polarised): 19 s on 16 vCPUs (AMD EPYC).", "Together these used 17 vCPU-minutes."]}}